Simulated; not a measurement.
{"formula": "CoCr3(PO4)4", "space_group": "Pm", "property": "Bader charges", "method": {"name": "r²SCAN+U (U = 2.3 eV on Co and 1 eV on Cr), with Bader's analysis of the density", "program": "our DFT code", "known_error": "In our tests on over 100 crystals, our DFT code's and VASP's mean charges of an element differed by 0.01 e in the median, and by about 0.3 e at most, in perchlorates, where our DFT code's match a calculation with all the electrons."}, "notes": ["Sites are numbered by element in the order of the structure's list, and are given only where an element's atoms differ by 0.05 e or more.", "A Bader charge is not an oxidation state: in a salt it's usually smaller, and in an alloy it also counts how the atoms share the space.", "Our own script averages the atoms' charges, and gives any maximum of the density on a bond between two like atoms of a non-metal or metalloid to those atoms.", "The remaining notes are on the crystal's structure and ground state.", "In our tests on oxides, the gap in r²SCAN with a U missed measured ones by 0.5 eV on average, and was about as often too wide as too narrow.", "r²SCAN+U can choose the wrong magnetic order, or give one to a crystal that really has none."], "values": {"mean_charges_e": {"Co": 1.84, "Cr": 1.98, "P": 3.87, "O": -1.45}, "charges_of_unlike_sites_e": {"O1": -1.47, "O2": -1.41, "O3": -1.48, "O4": -1.43, "O5": -1.48, "O6": -1.48, "O7": -1.48, "O8": -1.48, "O9": -1.44, "O10": -1.44, "O11": -1.45, "O12": -1.44}, "mean_basin_volumes_Å3": {"Co": 7.9, "Cr": 7.9, "P": 2.7, "O": 13.5}}, "structure": {"cell": {"a": 4.719, "b": 5.658, "c": 9.702, "beta": 90.85}, "sites": [["Co", "1a", -0.0061, 0, 0.0096], ["Cr", "1a", 0.3906, 0, 0.5087], ["Cr", "1b", 0.4971, 0.5, 0.0473], ["Cr", "1b", 0.8923, 0.5, 0.5474], ["P", "1a", 0.5558, 0, 0.1893], ["P", "1a", 0.8364, 0, 0.6895], ["P", "1b", 0.0633, 0.5, 0.867], ["P", "1b", 0.3252, 0.5, 0.3648], ["O", "1a", 0.1508, 0, 0.6661], ["O", "1a", 0.2367, 0, 0.1616], ["O", "1a", 0.614, 0, 0.3426], ["O", "1a", 0.7806, 0, 0.8433], ["O", "1b", 0.1216, 0.5, 0.7139], ["O", "1b", 0.2583, 0.5, 0.2126], ["O", "1b", 0.6413, 0.5, 0.3902], ["O", "1b", 0.7482, 0.5, 0.8918], ["O", "2c", 0.2208, 0.2907, 0.9418], ["O", "2c", 0.1739, 0.2899, 0.4426], ["O", "2c", 0.7025, 0.2123, 0.1157], ["O", "2c", 0.6794, 0.2098, 0.6137]], "relaxed_in": "r²SCAN+U (U = 2.3 eV on Co and 1 eV on Cr)", "starting_structure": "a calculated one from the Materials Project"}, "ground_state": {"method": "r²SCAN+U", "program": "our DFT code", "energy_above_hull_meV_per_atom": 34, "magnetic_order": "ferrimagnetic", "kind_of_order_is_decided_in_this_method": false}, "run_times": {"this_property": ["Our DFT code, r²SCAN+U single point with Bader charges (24 atoms, 168 k-points, spin-polarised): 90 s on 16 vCPUs (AMD EPYC)."]}}